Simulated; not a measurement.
{"formula": "BaSr3Sn2", "space_group": "Pmc2_1", "property": "elastic stiffness", "method": {"name": "r²SCAN, from the stresses under strains of about 1% with the atoms relaxed, at 0 K", "program": "dft", "known_error": "In our tests of r²SCAN on semiconductors and insulators without moments, the bulk modulus was typically 6% from the measured one (167 crystals), and the shear modulus 4%, mostly too high (57)."}, "notes": ["The constants are the independent ones, in Voigt's notation, with x along a and y in the plane of a and b.", "The first three moduli are a polycrystal's, as Hill's means of Reuss's and Voigt's bounds, and they give the sound speeds and the Debye temperature. The hydrostatic bulk modulus is a single crystal's, in the limit of zero pressure. The minimum conductivity is Cahill's estimate of what vibrations alone would carry in the same solid fully disordered, at high temperature, and isn't the crystal's.", "An elastically stable crystal can still have unstable vibrations.", "The values leave out spin–orbit coupling."], "caution": "The crystal's structure or ground state is in some doubt; see the notes after the results.", "values": {"bulk_modulus_GPa": 26.4, "shear_modulus_GPa": 15.9, "young_modulus_GPa": 39.7, "poisson_ratio": 0.25, "elastically_stable": true, "elastic_constants_GPa": {"C11": 49.6, "C12": 21.5, "C13": 16.2, "C22": 48.3, "C23": 15.6, "C33": 37.2, "C44": 15.5, "C55": 22.3, "C66": 15.9}, "density_g_per_cm3": 4.41, "hydrostatic_bulk_modulus_GPa": 26.0, "bulk_modulus_bounds_GPa": [26.0, 26.9], "shear_modulus_bounds_GPa": [15.6, 16.2], "universal_anisotropy_index": 0.23, "bulk_over_shear_modulus": 1.66, "young_moduli_along_x_y_z_GPa": [37.4, 36.7, 30.0], "linear_compressibilities_along_x_y_z_per_TPa": [9.64, 10.5, 18.3], "longitudinal_sound_speed_km_per_s": 3.28, "transverse_sound_speed_km_per_s": 1.9, "mean_sound_speed_km_per_s": 2.11, "debye_temperature_K": 183, "minimum_lattice_thermal_conductivity_W_per_m_K": 0.34}, "structure": {"cell": {"a": 5.43, "b": 10.134, "c": 8.721}, "sites": [["Ba", "2a", 0, 0.07, 0], ["Sr", "2a", 0, 0.3279, 0.3704], ["Sr", "2b", 0.5, 0.178, 0.6709], ["Sr", "2b", 0.5, 0.4281, 0.0436], ["Sn", "2a", 0, 0.358, 0.7614], ["Sn", "2b", 0.5, 0.147, 0.2781]], "relaxed_in": "r²SCAN", "starting_structure": "a calculated one from the Alexandria database"}, "ground_state": {"method": "r²SCAN", "program": "dft", "energy_above_hull_meV_per_atom": 4, "magnetic_order": "none"}, "notes_on_the_results": {"notes": ["The remaining notes are on the crystal's structure and ground state.", "In r²SCAN, a gap as narrow as this crystal's is often half the real one, or less."]}, "run_times": {"this_property": ["r²SCAN relaxation in a fixed cell for the elastic constants, 7 runs (12 atoms, 728 k-points): from 2.2 min (1 step) to 7.2 min (4 steps) on 16 vCPUs (AMD EPYC), summing to 36 min.", "r²SCAN single point for the elastic constants (12 atoms, 728 k-points): 65 s on 16 vCPUs (AMD EPYC).", "Together these used 10 vCPU-hours."]}}